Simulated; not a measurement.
{"series": "Reduction of V(IV) with 1 × fluoride, at a net charge of q, to V(III), with no proton", "what_changes": "the net charge q, by protons", "about": "These values are gathered from the members' own records, and the series may have further members that aren't given here. A pair of members is compared in the methods that have both. The methods disagree on it if two put it in opposite orders, each by more than any stated margin, and it's otherwise too close to tell if one is within that margin. Signs are counted likewise. A percentage is null where the mean size is within the margin. Agreement between methods doesn't show that they're right.", "quantities": [{"quantity": "standard potential against the hydrogen electrode, in V, with 12 outer waters", "methods_and_checks": ["Single points in def2-TZVPD and SMD water, with any CCSD(T) in a local approximation (DLPNO) and near its basis limit, on B3LYP-D4's structures and vibrations of the lowest forms that a learned potential proposed, at 25 °C. Any CCSD(T) has ωB97M-V's outer waters. All methods share their arrangements, which scatter by about 6 kJ/mol a solute, so small differences between members may be chance. Against 76 potentials that were measured, or follow from measured constants, ωB97M-V's values with 12 outer waters were 0.20 V off on average (34% of their mean size), with a mean error of +0.12. The other methods' average misses were: PBE0-D3(BJ) 0.19, r²SCAN-D4 0.31, CCSD(T) 0.08 (on 12). Between like-charged cases that differ only in the ion or the ligand, the 104 changes were off by 35% of their measured mean size, and 96% of the 83 of 0.2 V or more had the right sign. Within one oxidation state, the 46 changes were off by 14% of their measured mean size, and 100% of the 35 of 0.2 V or more had the right sign. The check of ωB97M-V, whose marks were 0.3 V, 50% and 85%, was passed."], "members": [{"member": "q = +1", "note": "[VOF(H₂O)₄]⁺ + e⁻ ⇌ [VF(OH)₂(H₂O)₃].", "ωB97M-V": 0.34, "PBE0-D3(BJ)": 0.27, "r²SCAN-D4": -0.11}, {"member": "q = 0", "note": "[VOF(OH)(H₂O)₃] + e⁻ ⇌ [VF(OH)₃(H₂O)₂]⁻. Its record lists a doubt.", "ωB97M-V": 0.05, "PBE0-D3(BJ)": 0.02, "r²SCAN-D4": -0.39}], "agreement": {"margin": 0.05, "all methods": {"on_each_member's_sign": {"agree": 0, "disagree": 1, "too_close_to_tell": 1}, "on_each_pair's_order": {"agree": 1, "disagree": 0}}, "PBE0-D3(BJ) against ωB97M-V": {"on_each_member's_sign": {"agree": 1, "disagree": 0, "too_close_to_tell": 1}, "on_each_pair's_order": {"agree": 1, "disagree": 0}, "mean_difference": -0.05, "mean_absolute_difference_as_percent_of_the_mean_size": 25.6, "mean_absolute_difference_in_changes_between_members_as_percent_of_their_mean_size": 13.8}, "r²SCAN-D4 against ωB97M-V": {"on_each_member's_sign": {"agree": 0, "disagree": 1, "too_close_to_tell": 1}, "on_each_pair's_order": {"agree": 1, "disagree": 0}, "mean_difference": -0.445, "mean_absolute_difference_as_percent_of_the_mean_size": 228.2, "mean_absolute_difference_in_changes_between_members_as_percent_of_their_mean_size": 3.4}}}, {"quantity": "standard potential against the hydrogen electrode, in V, with no outer waters", "methods_and_checks": ["Single points in def2-TZVPD and SMD water, with any CCSD(T) in a local approximation (DLPNO) and near its basis limit, on B3LYP-D4's structures and vibrations of the lowest forms that a learned potential proposed, at 25 °C. Each species' form was chosen by ωB97M-V, allowing for outer waters, and so needn't be its lowest without them, or in another method. Against 76 potentials that were measured, or follow from measured constants, ωB97M-V's values with no outer waters were 0.47 V off on average (83% of their mean size), with a mean error of +0.43. The other methods' average misses were: PBE0-D3(BJ) 0.36, r²SCAN-D4 0.27, LC-ωPBE-D3(BJ) 0.44, CCSD(T) 0.29 (on 12). Between like-charged cases that differ only in the ion or the ligand, the 104 changes were off by 29% of their measured mean size, and 99% of the 83 of 0.2 V or more had the right sign. Within one oxidation state, the 46 changes were off by 18% of their measured mean size, and 100% of the 35 of 0.2 V or more had the right sign. The check of ωB97M-V, whose marks were 0.3 V, 50% and 85%, was missed."], "members": [{"member": "q = +1", "note": "[VOF(H₂O)₄]⁺ + e⁻ ⇌ [VF(OH)₂(H₂O)₃].", "ωB97M-V": 0.36, "PBE0-D3(BJ)": 0.12, "r²SCAN-D4": -0.23, "LC-ωPBE-D3(BJ)": 0.17}, {"member": "q = 0", "note": "[VOF(OH)(H₂O)₃] + e⁻ ⇌ [VF(OH)₃(H₂O)]⁻ + H₂O. Its record lists a doubt.", "ωB97M-V": 0.13, "PBE0-D3(BJ)": -0.08, "r²SCAN-D4": -0.49, "LC-ωPBE-D3(BJ)": -0.01}], "agreement": {"margin": 0.05, "all methods": {"on_each_member's_sign": {"agree": 0, "disagree": 2}, "on_each_pair's_order": {"agree": 1, "disagree": 0}}, "PBE0-D3(BJ) against ωB97M-V": {"on_each_member's_sign": {"agree": 1, "disagree": 1}, "on_each_pair's_order": {"agree": 1, "disagree": 0}, "mean_difference": -0.225, "mean_absolute_difference_as_percent_of_the_mean_size": 91.8, "mean_absolute_difference_in_changes_between_members_as_percent_of_their_mean_size": 13.0}, "r²SCAN-D4 against ωB97M-V": {"on_each_member's_sign": {"agree": 0, "disagree": 2}, "on_each_pair's_order": {"agree": 1, "disagree": 0}, "mean_difference": -0.605, "mean_absolute_difference_as_percent_of_the_mean_size": 246.9, "mean_absolute_difference_in_changes_between_members_as_percent_of_their_mean_size": 13.0}, "LC-ωPBE-D3(BJ) against ωB97M-V": {"on_each_member's_sign": {"agree": 1, "disagree": 0, "too_close_to_tell": 1}, "on_each_pair's_order": {"agree": 1, "disagree": 0}, "mean_difference": -0.165, "mean_absolute_difference_as_percent_of_the_mean_size": 67.3, "mean_absolute_difference_in_changes_between_members_as_percent_of_their_mean_size": 21.7}}}]}